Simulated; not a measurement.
{"formula": "InAlAs2", "space_group": "P-4m2", "property": "point defect", "of": {"defect": "Fe on In's site"}, "method": {"name": "r²SCAN+rVV10 supercell at one k-point, searched from several starting structures in PBEsol, corrected for its size, and set against HSE06's band edges", "program": "VASP 6.6.1, with our DFT code for the band edges and the permittivity, and pydefect 0.10.1 for the correction", "known_error": "Twenty-nine levels of Ti to Cu, nearly all in tetrahedral semiconductors, were 0.2 eV from measured ones on average, but both in gaps of over 3.5 eV were 0.8 too high; formation energies were 0.5 eV off for Schottky and Frenkel pairs, nearly all in halides, and a like calculation of neutral oxygen vacancies was 0.8 eV off."}, "notes": ["Charges from +3 to −3 were calculated, in a supercell of 48 atoms whose images lie 11.0 Å apart. There, at one mean-value k-point, away from Γ, VASP relaxed 33 defect structures with PBEsol, and then, with r²SCAN+rVV10, the best at each charge that the defect held. A relaxation stops, often at its first step in the second functional, once it is predicted to gain under 4 meV more in the first or 8 meV in the second, and that gain is counted. One that runs out of steps may have up to 50 meV left. The size correction (after Kumagai and Oba) uses a static permittivity of 12.1 to 12.3 by axis.", "Where Fe has a partly filled d or f shell, its levels are less sure, since r²SCAN misplaces such a shell.", "The remaining notes are on the crystal's structure and ground state.", "The gap in r²SCAN+rVV10 is typically 20 to 30% too narrow, by our tests."], "caution": "Some of these results are doubtful; see the notes after them.", "values": {"host_band_gap_eV": 1.53, "stable_charges": [0, -1], "transition_levels": [{"charges": "0/-1", "above_valence_band_eV": 0.85, "below_conduction_band_eV": 0.67}], "formation_energy_with_fermi_level_at_valence_band_top_eV": {"+2": 1.95, "+1": 1.36, "0": 1.05, "-1": 1.9, "-2": 3.82}, "formation_energy_with_fermi_level_in_mid_gap_eV": 1.05, "growth_for_these_energies": {"favours_the_defect": "most", "chemical_potentials_from_elements_at_0_K_eV": {"Fe": -0.02, "In": -0.47}, "in_equilibrium_with": ["the phases into which the crystal would decompose, in its place", "solid InAs from the Materials Project", "solid Fe₁₄As from our own calculations", "solid FeAs₂ from the Materials Project"]}, "unpaired_electrons": {"0": 5, "-1": 4}, "capture_of_a_carrier": {"charge_before": -1, "captures": "hole", "zero_phonon_line_eV": 0.85, "relaxation_energy_eV": 0.08, "mean_phonon_energy_meV": null, "huang_rhys_factor": null, "classical_barrier_to_nonradiative_capture_eV": null, "emission_peak_if_radiative_eV": 0.78, "emission_width_at_300_K_eV": 0.15}}, "structure": {"cell": {"a": 4.144, "c": 5.875}, "sites": [["In", "1a", 0, 0, 0], ["Al", "1c", 0.5, 0.5, 0.5], ["As", "2g", 0, 0.5, 0.2714]], "relaxed_in": "r²SCAN+rVV10", "starting_structure": "a calculated one, made by putting other elements into a structure from the Materials Project or the Crystallography Open Database and relaxing it with the learned potential PET-OMat"}, "ground_state": {"method": "r²SCAN+rVV10", "program": "our DFT code", "energy_above_hull_meV_per_atom": 12, "magnetic_order": "none"}, "notes_on_the_results": {"notes": ["Aligned by the mean electrostatic potential, HSE06's valence-band top lies 0.19 eV below r²SCAN+rVV10's, and its conduction-band bottom 0.11 eV above r²SCAN+rVV10's, whose gap is 1.24 eV with the supercell's settings. Unless it is said below, a deep level stays put while those edges move, so its depth changes by that edge's shift.", "No positive state was found to be stable in the gap (though the crossing (+1/0) lies only 0.31 eV inside the valence band).", "At a charge of −1, with four unpaired electrons and 94% of the atoms' spin on one Fe, it has 4 As at 2.44 Å, where In had 4 As at 2.61 Å. At a charge of 0, with five unpaired electrons and 86% of the atoms' spin on one Fe, it has 4 As at 2.45 Å, where In had 4 As at 2.61 Å.", "These energies put the crystal 12 meV per atom above its competing phases of other formulas, which is within the functional's error, so it is taken as level with them, which narrows the chemical potentials' range or fixes them.", "At a charge of −1 the defect can capture a hole from the valence-band top, which frees 0.85 eV. The atoms then move, by 1.2 amu^½ Å in mass-weighted distance, and give 0.08 eV to phonons, so the emission peaks at 0.78 eV. Of that relaxation, 0.04 eV is the correction for the cell's size, mostly for the ions' polarisation beyond it. The motion and its forces are only those within the cell. They relax too little within the cell for the phonons' energy to be told from noise, but by a classical estimate the band is 0.15 eV wide at half its height at 300 K. As it came, that energy is 32 meV, for a Huang–Rhys factor of 2.4, which is only for information. The two states' parabolas cross 1.9 eV up, which is the classical barrier to capture without light. Any error in HSE06's gap passes into these energies. This isn't the light of a transition within Fe's own d or f shells, which wasn't calculated. With so little relaxation the barrier can't be told from noise either. In our tests in GaN, this method's emission peaks were 0.15 to 0.9 eV too low.", "At a charge of +2 and +1, where it isn't stable, the last carriers may be the band's own, which only so small a cell holds near the defect. Only the nearest neighbours are listed, so longer bonds may be left out.", "The remaining notes are on the crystal's structure and ground state.", "Another structure of this formula, one from Alexandria in space group I-42d, lies 12 meV per atom below the crystal."]}, "run_times": {"this_property": ["Our DFT code, r²SCAN single point, 2 runs (4 atoms): 4 s (96 k-points) and 5 s (392 k-points) on 4 vCPUs (AMD EPYC).", "Our DFT code, r²SCAN single point with band energies, 3 runs (4 atoms): from 3 s (96 k-points, bands at 14 k-points) to 5 s (96 k-points, bands at 78 k-points) on 4 vCPUs (AMD EPYC), summing to 12 s.", "Our DFT code, HSE06 single point with band energies (4 atoms, 245 k-points, bands at 4 k-points): 38 s on 16 vCPUs (AMD EPYC).", "Our DFT code, r²SCAN DFPT Γ-point phonons, permittivity and Born charges with their ground state (4 atoms, 216 k-points, 1,000-point k-mesh for the density and further k-points of its own for the field's response): 79 s on 4 vCPUs (Intel Xeon 6975P-C).", "pydefect, finite-size charge corrections, 39 runs: 1 to 3 s each on 4 vCPUs (AMD EPYC), summing to 1.7 min.", "Its runs, timed or not, include those on the perfect crystal, and any on an element, but not those behind its hull of competing phases."]}}